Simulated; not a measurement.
{"series": "ZnO with 4 X on cation sites, in a cell of 48 formula units, as a film at -2% strain", "what_changes": "the element X", "about": "These values are gathered from the members' own records, and the series may have further members that aren't given here. A pair of members is compared in the methods that have both. The methods disagree on it if two put it in opposite orders, each by more than any stated margin, and it's otherwise too close to tell if one is within that margin. Signs are counted likewise. A percentage is null where the mean size is within the margin. Agreement between methods doesn't show that they're right.", "quantities": [{"quantity": "the wurtzite phase's gap, in eV", "methods_and_checks": ["DFT, from structures that the learned potential PET-MAD proposed. Each semilocal functional has its own relaxations, and any other method is a single point on those of r²SCAN+rVV10. A film is a bulk cell, strained from its own composition's stress-free wurtzite phase. The gap counts a defect's level. The nearest checks against measurements follow. The HSE06 gap, against AlScN, AlBN, AlYN and ZnMgO films: 12% off on 13 values (mark 10%); the changes are 39% off; 7 of 8 go the right way. This missed our marks."], "members": [{"member": "Be", "r²SCAN+rVV10": 1.45, "r²SCAN": 1.49, "PBEsol": 0.94, "LDA": 1.05, "HSE06": 2.79}, {"member": "Ca", "r²SCAN+rVV10": 1.42, "r²SCAN": 1.47, "PBEsol": 0.94, "LDA": 1.03, "HSE06": 2.76}, {"member": "Cd", "r²SCAN+rVV10": 1.01, "r²SCAN": 1.05, "PBEsol": 0.53, "LDA": 0.6, "HSE06": 2.32}], "agreement": {"margin": 0.03, "all methods": {"on_each_member's_sign": {"agree": 3, "disagree": 0}, "on_each_pair's_order": {"agree": 2, "disagree": 0, "too_close_to_tell": 1}}, "r²SCAN against r²SCAN+rVV10": {"on_each_member's_sign": {"agree": 3, "disagree": 0}, "on_each_pair's_order": {"agree": 2, "disagree": 0, "too_close_to_tell": 1}, "mean_difference": 0.0433, "mean_absolute_difference_as_percent_of_the_mean_size": 3.4, "mean_absolute_difference_in_changes_between_members_as_percent_of_their_mean_size": 2.3}, "PBEsol against r²SCAN+rVV10": {"on_each_member's_sign": {"agree": 3, "disagree": 0}, "on_each_pair's_order": {"agree": 2, "disagree": 0, "too_close_to_tell": 1}, "mean_difference": -0.49, "mean_absolute_difference_as_percent_of_the_mean_size": 37.9, "mean_absolute_difference_in_changes_between_members_as_percent_of_their_mean_size": 6.8}, "LDA against r²SCAN+rVV10": {"on_each_member's_sign": {"agree": 3, "disagree": 0}, "on_each_pair's_order": {"agree": 2, "disagree": 0, "too_close_to_tell": 1}, "mean_difference": -0.4, "mean_absolute_difference_as_percent_of_the_mean_size": 30.9, "mean_absolute_difference_in_changes_between_members_as_percent_of_their_mean_size": 4.5}, "HSE06 against r²SCAN+rVV10": {"on_each_member's_sign": {"agree": 3, "disagree": 0}, "on_each_pair's_order": {"agree": 2, "disagree": 0, "too_close_to_tell": 1}, "mean_difference": 1.33, "mean_absolute_difference_as_percent_of_the_mean_size": 102.8, "mean_absolute_difference_in_changes_between_members_as_percent_of_their_mean_size": 6.8}}}, {"quantity": "the barrier to uniform reversal by the layered hexagonal structure, in meV per formula unit", "methods_and_checks": ["DFT, from structures that the learned potential PET-MAD proposed. Each semilocal functional has its own relaxations, and any other method is a single point on those of r²SCAN+rVV10. A film is a bulk cell, strained from its own composition's stress-free wurtzite phase. A barrier is its top over the starting state, so it leaves out the larger climb from any lower structure on the way. Barriers have no measured values. The nearest checks against measurements follow, for r²SCAN+rVV10. The steepest slope of a uniform reversal's energy against its polarisation, in stress-free cells, against alloy films' coercive fields: 4.0 times as large on 9 values (mark 50%). This missed our marks. In clamped AlScN it's 6 times. Films switch by nuclei and moving walls. That slope's relative changes, against those of coercive fields: the changes are 39% off; 12 of 14 go the right way. This met our marks."], "members": [{"member": "Be", "r²SCAN+rVV10": 332.5, "r²SCAN": 316.7, "PBEsol": 309.7, "LDA": 342.3, "HSE06": 329.3}, {"member": "Ca", "r²SCAN+rVV10": 318.6, "r²SCAN": 307.8, "PBEsol": 296.9, "LDA": 321.2, "HSE06": 334.4}, {"member": "Cd", "r²SCAN+rVV10": 345.9, "r²SCAN": 334.3, "PBEsol": 319.5, "LDA": 348.6, "HSE06": 358.2}], "agreement": {"margin": 2.0, "all methods": {"on_each_member's_sign": {"agree": 3, "disagree": 0}, "on_each_pair's_order": {"agree": 2, "disagree": 1}}, "r²SCAN against r²SCAN+rVV10": {"on_each_member's_sign": {"agree": 3, "disagree": 0}, "on_each_pair's_order": {"agree": 3, "disagree": 0}, "mean_difference": -12.7, "mean_absolute_difference_as_percent_of_the_mean_size": 3.8, "mean_absolute_difference_in_changes_between_members_as_percent_of_their_mean_size": 18.3}, "PBEsol against r²SCAN+rVV10": {"on_each_member's_sign": {"agree": 3, "disagree": 0}, "on_each_pair's_order": {"agree": 3, "disagree": 0}, "mean_difference": -23.6, "mean_absolute_difference_as_percent_of_the_mean_size": 7.1, "mean_absolute_difference_in_changes_between_members_as_percent_of_their_mean_size": 17.2}, "LDA against r²SCAN+rVV10": {"on_each_member's_sign": {"agree": 3, "disagree": 0}, "on_each_pair's_order": {"agree": 3, "disagree": 0}, "mean_difference": 5.03, "mean_absolute_difference_as_percent_of_the_mean_size": 1.5, "mean_absolute_difference_in_changes_between_members_as_percent_of_their_mean_size": 26.4}, "HSE06 against r²SCAN+rVV10": {"on_each_member's_sign": {"agree": 3, "disagree": 0}, "on_each_pair's_order": {"agree": 2, "disagree": 1}, "mean_difference": 8.3, "mean_absolute_difference_as_percent_of_the_mean_size": 3.1, "mean_absolute_difference_in_changes_between_members_as_percent_of_their_mean_size": 69.6}}}, {"quantity": "the barrier on the lowest free path found, in meV per formula unit", "methods_and_checks": ["DFT, from structures that the learned potential PET-MAD proposed. Each semilocal functional has its own relaxations, and any other method is a single point on those of r²SCAN+rVV10. A film is a bulk cell, strained from its own composition's stress-free wurtzite phase. A barrier is its top over the starting state, so it leaves out the larger climb from any lower structure on the way. On a free path the rows of atoms needn't reverse in step, so its barrier depends on the cell's size. The main method is r²SCAN+rVV10. The other methods have only the saddle that is highest in the main one. Barriers have no measured values. The nearest checks against measurements follow, for r²SCAN+rVV10. The steepest slope of a uniform reversal's energy against its polarisation, in stress-free cells, against alloy films' coercive fields: 4.0 times as large on 9 values (mark 50%). This missed our marks. In clamped AlScN it's 6 times. Films switch by nuclei and moving walls. That slope's relative changes, against those of coercive fields: the changes are 39% off; 12 of 14 go the right way. This met our marks."], "members": [{"member": "Be", "r²SCAN+rVV10": 71.1, "r²SCAN": 64.2, "PBEsol": 62.4, "LDA": 71.3, "HSE06": 57.0}, {"member": "Ca", "r²SCAN+rVV10": 64.9, "r²SCAN": 58.1, "PBEsol": 55.9, "LDA": 64.2, "HSE06": 51.9}, {"member": "Cd", "r²SCAN+rVV10": 73.2, "r²SCAN": 65.9, "PBEsol": 63.3, "LDA": 72.2, "HSE06": 59.3}], "agreement": {"margin": 2.0, "all methods": {"on_each_member's_sign": {"agree": 3, "disagree": 0}, "on_each_pair's_order": {"agree": 2, "disagree": 0, "too_close_to_tell": 1}}, "r²SCAN against r²SCAN+rVV10": {"on_each_member's_sign": {"agree": 3, "disagree": 0}, "on_each_pair's_order": {"agree": 2, "disagree": 0, "too_close_to_tell": 1}, "mean_difference": -7.0, "mean_absolute_difference_as_percent_of_the_mean_size": 10.0, "mean_absolute_difference_in_changes_between_members_as_percent_of_their_mean_size": 6.0}, "PBEsol against r²SCAN+rVV10": {"on_each_member's_sign": {"agree": 3, "disagree": 0}, "on_each_pair's_order": {"agree": 2, "disagree": 0, "too_close_to_tell": 1}, "mean_difference": -9.2, "mean_absolute_difference_as_percent_of_the_mean_size": 13.2, "mean_absolute_difference_in_changes_between_members_as_percent_of_their_mean_size": 14.5}, "LDA against r²SCAN+rVV10": {"on_each_member's_sign": {"agree": 3, "disagree": 0}, "on_each_pair's_order": {"agree": 2, "disagree": 0, "too_close_to_tell": 1}, "mean_difference": -0.5, "mean_absolute_difference_as_percent_of_the_mean_size": 0.9, "mean_absolute_difference_in_changes_between_members_as_percent_of_their_mean_size": 14.5}, "HSE06 against r²SCAN+rVV10": {"on_each_member's_sign": {"agree": 3, "disagree": 0}, "on_each_pair's_order": {"agree": 3, "disagree": 0}, "mean_difference": -13.7, "mean_absolute_difference_as_percent_of_the_mean_size": 19.6, "mean_absolute_difference_in_changes_between_members_as_percent_of_their_mean_size": 13.3}}}, {"quantity": "the polarisation that reverses by the layered hexagonal structure, in μC/cm²", "methods_and_checks": ["DFT, from structures that the learned potential PET-MAD proposed. Each semilocal functional has its own relaxations, and any other method is a single point on those of r²SCAN+rVV10. A film is a bulk cell, strained from its own composition's stress-free wurtzite phase. The nearest checks against measurements follow, for r²SCAN+rVV10. The polarisation, against the remanent one of AlScN, AlBN, AlYN, AlGdN, GaScN and ZnMgO films: 7% off on 15 values (mark 10%); the changes are 37% off; 6 of 6 go the right way. This met our marks."], "members": [{"member": "Be", "r²SCAN+rVV10": 96.8, "r²SCAN": 95.9, "PBEsol": 96.7, "LDA": 99.7}, {"member": "Ca", "r²SCAN+rVV10": 90.2, "r²SCAN": 89.4, "PBEsol": 90.4, "LDA": 93.1}, {"member": "Cd", "r²SCAN+rVV10": 92.5, "r²SCAN": 91.6, "PBEsol": 92.4, "LDA": 95.4}], "agreement": {"margin": 0.3, "all methods": {"on_each_member's_sign": {"agree": 3, "disagree": 0}, "on_each_pair's_order": {"agree": 3, "disagree": 0}}, "r²SCAN against r²SCAN+rVV10": {"on_each_member's_sign": {"agree": 3, "disagree": 0}, "on_each_pair's_order": {"agree": 3, "disagree": 0}, "mean_difference": -0.867, "mean_absolute_difference_as_percent_of_the_mean_size": 0.9, "mean_absolute_difference_in_changes_between_members_as_percent_of_their_mean_size": 1.5}, "PBEsol against r²SCAN+rVV10": {"on_each_member's_sign": {"agree": 3, "disagree": 0}, "on_each_pair's_order": {"agree": 3, "disagree": 0}, "mean_difference": 0.0, "mean_absolute_difference_as_percent_of_the_mean_size": 0.1, "mean_absolute_difference_in_changes_between_members_as_percent_of_their_mean_size": 4.5}, "LDA against r²SCAN+rVV10": {"on_each_member's_sign": {"agree": 3, "disagree": 0}, "on_each_pair's_order": {"agree": 3, "disagree": 0}, "mean_difference": 2.9, "mean_absolute_difference_as_percent_of_the_mean_size": 3.1, "mean_absolute_difference_in_changes_between_members_as_percent_of_their_mean_size": 0.0}}}]}